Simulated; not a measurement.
{"formula": "C6H18F4O2P2Si", "space_group": "P2_1/c", "property": "effective masses", "method": {"name": "r²SCAN+rVV10 without spin–orbit coupling or phonons, as the bare bands' conductivity masses, averaged over each edge's carriers at 300 K", "program": "The DFT code and BoltzTraP2 26.3.1"}, "notes": ["A carrier's mass is the harmonic mean over directions.", "The distance to the next band is the least at one k-point, among the states within 0.1 eV of the edge.", "A density-of-states mass gives the effective density of states at 300 K, and can lie under the conductivity mass where a band isn't parabolic.", "Values are capped at 50 mₑ. A heavier mass is only rough, and the interpolation's noise can make it far too light.", "Coordinates of k are in the reciprocal axes of the conventional cell.", "The remaining notes are on the crystal's structure and ground state.", "In a crystal of molecules, the gap in r²SCAN+rVV10 was typically 35 to 45% narrower than by G₀W₀ in our tests."], "caution": "Some of these results are doubtful; see the notes after them.", "structure": {"cell": {"a": 6.138, "b": 9.343, "c": 11.269, "beta": 116.39}, "sites": [["H", "4e", 0.1587, 0.2128, 0.4212], ["H", "4e", 0.174, 0.0849, 0.6353], ["H", "4e", 0.1915, 0.707, 0.9117], ["H", "4e", 0.2803, 0.1993, 0.3047], ["H", "4e", 0.2838, 0.0472, 0.4004], ["H", "4e", 0.2788, 0.59, 0.1209], ["H", "4e", 0.2804, 0.681, 0.7809], ["H", "4e", 0.4516, 0.0181, 0.7627], ["H", "4e", 0.4625, 0.7118, 0.4227], ["Si", "2a", 0, 0, 0], ["C", "4e", 0.1818, 0.1426, 0.3502], ["C", "4e", 0.2684, 0.5107, 0.1895], ["C", "4e", 0.2783, 0.7452, 0.3554], ["P", "4e", 0.1115, 0.5898, 0.2736], ["O", "4e", 0.0981, 0.0202, 0.871], ["F", "4e", 0.1732, 0.1418, 0.0787], ["F", "4e", 0.2332, 0.6113, 0.5839]], "relaxed_in": "r²SCAN+rVV10", "starting_structure": "a measured one from the Crystallography Open Database"}, "values": {"electron_mass_mₑ": 0.65, "electron_masses_by_direction_mₑ": {"at 9° from c": 0.58, "along b": 0.6, "at 9° from the normal to the bc plane": 0.78}, "electron_density_of_states_mass_mₑ": 0.63, "effective_density_of_conduction_states_at_300_K_per_cm3": 1.3e+19, "conduction_bottom_at": "Γ", "distance_to_the_next_conduction_band_eV": 0.54, "hole_mass_mₑ": 29, "hole_masses_by_direction_mₑ": {"at 28° from the normal to the bc plane": 17, "along b": 30, "at 6° from [10−1]": "over 50"}, "hole_density_of_states_mass_mₑ": 16, "effective_density_of_valence_states_at_300_K_per_cm3": 1.6e+21, "valence_top_at": "near k = (0.17, 0, −0.43)", "distance_to_the_next_valence_band_eV": 0.0}, "ground_state": {"method": "r²SCAN+rVV10", "program": "dft", "energy_above_hull_meV_per_atom": 0, "magnetic_order": "none"}, "notes_on_the_results": {"notes": ["The valence band comes within 0.02 eV of its top at Γ too.", "Holes, whose edge lies at a point near k = (0.17, 0, −0.43): 16.9 mₑ at 28° from the normal to the bc plane, 30.0 along b and 93 at 6° from [10−1], with a harmonic mean of 29.1. Their band comes within 0.02 eV of that edge at Γ, where the gap counts as direct. Their density-of-states mass, with all bands and valleys, is 15.9 mₑ. At the edge's own wavevector, the next band lies 0.07 eV lower. Among the states within 0.1 eV of the edge, that vertical distance falls to zero.", "The remaining notes are on the crystal's structure and ground state.", "Its volume ends 6% smaller than in the measured structure from which it began. The calculation leaves out thermal and zero-point expansion."], "on_the_method": {"known_error": "We have no test on crystals of molecules or on bands as narrow as its holes', whose masses depend strongly on the functional, and whose real carriers often hop as small polarons."}}, "run_times": {"this_property": ["r²SCAN+rVV10 single point with band energies, 5 runs (66 atoms, 16 k-points): from 21 s (bands at 32 k-points) to 59 s (bands at 320 k-points) on 16 vCPUs (Intel Xeon), summing to 3.2 min.", "BoltzTraP2, band interpolation and Boltzmann transport (66 atoms, 9 bands, 286 irreducible k-points): 4 s on 4 vCPUs (AMD EPYC).", "Together these used 52 vCPU-minutes."]}}